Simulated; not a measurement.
{"formula": "LaMgGa", "space_group": "P-62m", "property": "Seebeck coefficient against doping and temperature", "of": {"carriers": "holes"}, "method": {"name": "Boltzmann equation at a constant relaxation time, on HSE06's bands with spin–orbit coupling, as our own script fitted them to its levels and r²SCAN's", "program": "The DFT code and BoltzTraP2 26.3.1", "known_error": "In our tests on five undoped semimetals at 300 K, it had the wrong sign in two, and missed the measured coefficients by 8 to 79 μV/K, while it gave another, Fe₂VAl, a false gap of about 1 eV. In later tests with the DFT code on ScAs and WSi₂, whose bands overlap by over 1 eV, it had the right signs, and missed their small coefficients by up to 7 μV/K. Our only test on a doped crystal whose bands overlap by over 0.1 eV in r²SCAN was Cu₃SbSe₄, which is really a semiconductor, and there it missed measured coefficients by up to 370 μV/K."}, "notes": ["BoltzTraP2 interpolated the bands from 518 k-points that symmetry leaves distinct, and misses further points near the edges by about 1 meV.", "Each mass is that of one parabolic band with as many holes and the same conductivity or Seebeck coefficient. Those are of the holes alone, and count the undoped crystal's own among them.", "The values without an axis are for grains of all orientations side by side.", "While one sign of carrier conducts, the coefficient depends on how the relaxation time changes with energy, and not on its length. The second set of values has scattering in proportion to the density of states, which in doped crystals missed measurements by more, nearly always falling short, and sometimes had the wrong sign. Among undoped semimetals it had the measured sign in CoSi, NbP, NbAs, TaAs and ScAs, but on r²SCAN's bands not in Fe₂VAl.", "Doping only moves the Fermi level in the static crystal's bands, which is crude at 10²¹ per cm³. Phonon drag and polarons are left out, and whether the crystal can be so doped or so heated isn't calculated."], "caution": "Some of these results are doubtful; see the notes after them.", "structure": {"cell": {"a": 7.582, "c": 4.63}, "sites": [["La", "3f", 0.4234, 0, 0], ["Mg", "3g", 0.7589, 0, 0.5], ["Ga", "1a", 0, 0, 0], ["Ga", "2d", "1/3", "2/3", 0.5]], "relaxed_in": "r²SCAN", "starting_structure": "a measured one from the Crystallography Open Database"}, "values": {"net_doping_per_cm3": [1e+18, 1e+19, 1e+20, 1e+21], "seebeck_coefficient_microvolt_per_K": {"300 K": [-14, -13, 3, 41], "600 K": [-8, -6, 11, 66], "900 K": [-2, -1, 11, 70]}, "seebeck_coefficient_with_scattering_by_density_of_states_microvolt_per_K": {"300 K": [2, 2, 2, -4], "600 K": [2, 2, 2, -6], "900 K": [3, 3, 2, -7]}, "seebeck_coefficient_by_axis_microvolt_per_K": {"a": {"300 K": [10, 11, 21, 35], "600 K": [19, 20, 34, 58], "900 K": [8, 9, 21, 64]}, "c": {"300 K": [-31, -30, -13, 47], "600 K": [-26, -25, -7, 73], "900 K": [-8, -7, 4, 74]}}, "conductivity_over_relaxation_time_1e18_per_ohm_m_s": {"300 K": [22, 22, 21, 52], "600 K": [26, 26, 26, 49], "900 K": [33, 33, 33, 48]}, "conductivity_over_relaxation_time_by_axis_1e18_per_ohm_m_s": {"a": {"300 K": [13, 13, 14, 36], "600 K": [16, 16, 17, 34], "900 K": [21, 21, 21, 31]}, "c": {"300 K": [38, 38, 35, 85], "600 K": [47, 47, 45, 81], "900 K": [58, 58, 58, 80]}}, "undoped_seebeck_coefficient_microvolt_per_K": {"300 K": -14, "600 K": -8, "900 K": -2}, "undoped_seebeck_coefficient_with_scattering_by_density_of_states_microvolt_per_K": {"300 K": 2, "600 K": 2, "900 K": 3}, "undoped_seebeck_coefficient_by_axis_microvolt_per_K": {"a": {"300 K": 10, "600 K": 18, "900 K": 7}, "c": {"300 K": -31, "600 K": -27, "900 K": -8}}, "undoped_conductivity_over_relaxation_time_1e18_per_ohm_m_s": {"300 K": 22, "600 K": 26, "900 K": 33}, "undoped_conductivity_over_relaxation_time_by_axis_1e18_per_ohm_m_s": {"a": {"300 K": 13, "600 K": 16, "900 K": 21}, "c": {"300 K": 38, "600 K": 47, "900 K": 58}}, "undoped_carriers_of_each_sign_per_cm3": {"300 K": 1.1e+20, "600 K": 1.7e+20, "900 K": 2.9e+20}, "fermi_level_below_the_valence_band_top_eV": {"300 K": [0.12, 0.12, 0.15, 0.33], "600 K": [0.13, 0.13, 0.15, 0.31], "900 K": [0.13, 0.13, 0.15, 0.29]}, "conductivity_mass_in_electron_masses": {"300 K": [0.34, 0.34, 0.36, 0.54], "600 K": [0.41, 0.41, 0.42, 0.59], "900 K": [0.52, 0.52, 0.53, 0.68]}, "seebeck_mass_in_electron_masses": {"300 K": [0.73, 0.74, 0.82, 1.4], "600 K": [0.94, 0.94, 0.99, 1.3], "900 K": [1.1, 1.1, 1.1, 1.3]}, "highest_power_factor_over_relaxation_time_1e10_W_per_m_K2_s": {"300 K": 9.1, "600 K": 21, "900 K": 23}, "doping_at_that_power_factor_per_cm3": {"300 K": 9e+20, "600 K": 1e+21, "900 K": 1e+21}, "seebeck_coefficient_at_that_power_factor_microvolt_per_K": {"300 K": 44, "600 K": 66, "900 K": 70}, "overlap_of_these_bands_eV": 0.25}, "ground_state": {"method": "r²SCAN", "program": "dft", "energy_above_hull_meV_per_atom": 0, "magnetic_order": "none"}, "notes_on_the_results": {"notes": ["The bands are r²SCAN's, corrected by a fit to HSE06's own levels at 51 k-points. Near the edges the fit misses a point that is left out of it by about 8 meV, on average.", "The bands have an overlap of 0.25 eV, against an overlap of 0.36 eV in r²SCAN with spin–orbit coupling. A narrow gap or an overlap can change much with the method, and these results with it. HSE06 places f bands only roughly, so these results would be unreliable if the narrow f bands of La lay near a band edge, which this calculation doesn't tell.", "Within 0.3 eV of their top, the valence bands have maxima at Γ (one valley, shared by 2 bands), at A (one valley) and at a point near k = (0.3, 0, 0) (6 valleys, with one spin, 0.14 eV lower). Here k is in the reciprocal axes of the conventional cell. Valleys with a barrier of under 15 meV between them count as one. Where the coupling parts the spins, a valley that is named for a point may lie beside it.", "If the real crystal has a gap, even HSE06 may leave it too narrow or closed, since the structure was relaxed without one, which can move the bonds that set it.", "The undoped crystal's own electrons and holes change the coefficient by 10 μV/K or more up to 10²⁰ per cm³ at 300 K, up to 10²⁰ at 600 K and up to 10²¹ at 900 K, and the second set's often at heavier doping and lower temperature too. Those values, of which some even have their sign reversed, hang on the overlap, and on giving electrons and holes the same relaxation time.", "The undoped values hang on the overlap, and the coefficient above all on the assumption that electrons and holes have the same relaxation time. At 300, 600 and 900 K the two sets disagree even in its sign, so the bands alone don't settle it.", "The highest power factor is sought among the dopings of 10¹⁷ to 10²¹ per cm³ that give the coefficient the carriers' own sign, and leave the Fermi level within 0.5 eV of the overlap. At 600 and 900 K it is still rising at one of those limits. At 300, 600 and 900 K its coefficient is under 100 μV/K in size, so the carriers' own conduction of heat would leave a poor thermoelectric."]}, "run_times": {"this_property": ["r²SCAN+SOC single point with band energies, 10 runs (9 atoms, 324 k-points): from 23 s (bands at 9 k-points) to 67 s (bands at 123 k-points) on 16 vCPUs (AMD EPYC), summing to 7.0 min.", "Gaussian-process model of a hybrid's correction to the bands, 4 runs: 4 to 7 s each on 4 vCPUs (AMD EPYC), summing to 22 s.", "HSE06+SOC single point with band energies, 3 runs (9 atoms, 36 k-points, light settings): from 11 min (bands at 12 k-points) to 15 min (bands at 18 k-points) on 16 vCPUs (AMD EPYC), summing to 38 min.", "BoltzTraP2, band interpolation and Boltzmann transport (9 atoms, 24 bands, 518 irreducible k-points): 25 s on 4 vCPUs (AMD EPYC).", "BoltzTraP2, band interpolation and search for valleys (9 atoms, 24 bands, 518 irreducible k-points): 17 s on 4 vCPUs (AMD EPYC).", "Together these used 12 vCPU-hours."]}}